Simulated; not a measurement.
{"material": "amorphous SiO₂/largely crystalline HfO₂ with an oxide layer of 75% Zr and 25% Ta", "family": "dipole layers between amorphous silica and largely crystalline hafnia", "design": {"dopant": "Zr", "codopant": "Ta", "share": 25}, "added_cations_1e14_per_cm2": {"Ta": 1.81, "Zr": 5.44}, "method": "Learned potentials made this structure. NEP89 quenched the two films, and PET-MAD relaxed them, and then, with every mass set to 25 u, melted the middle of the stack at 5000 K, held it at 3200 K for 4.5 ps, cooled it to 1400 K in 9 ps and then to 100 K, and relaxed it. r²SCAN at 500 eV (PAW, Γ point, dipole correction) then relaxed it for up to 12 steps, towards 0.12 eV/Å. Atoms tagged 0 stayed where the potentials put them, and those tagged 2 moved as one body. The undoped stacks' and crystalline oxides' values were calculated beforehand in the DFT code, with the same PAW files. A threshold shift is the vacuum step of a blank, which is the same stack with a layer of HfO₂, less this stack's.", "check_against_measurements": "This method missed its check: for six elements, differences between mean shifts were 0.32 V off, where 0.25 was allowed and predicting no change gives 0.44. That supports a large change's direction, and not its size. The other quantities are unchecked. No measured shift was compared for Zr.", "limits": "There is no silicon channel, gate metal or fixed charge, and the layer was put at the interface by hand. The potentials have no explicit long-range electrostatics. PET-MAD's energies favour large dipoles more than r²SCAN's do, so it probably exaggerates differences between layers. The slab's free faces can set its gap. The melt's height is fixed by an assumed volume for each oxide, which the added thickness mostly repeats.", "note": "This is one small glass. Its step scatters from glass to glass by 0.6 to 1.2 V, depending on the layer, so only the mean of many is a prediction. A state's shares are as the DFT code divides it among the atoms, and another division would give other shares.", "zero_of_the_shifts": "The blank only adds HfO₂ to HfO₂, which should shift nothing, yet its vacuum step lies 0.26 ± 0.05 V from that of the stack with no layer, for an unknown cause. So the zero of these shifts is unsure by about that much, and those from the blank were mostly more negative than the measured ones. This layer's mean shift is negative from the blank and positive from the stack with no layer, so the calculation doesn't show which way it moves a threshold.", "threshold_shift_of_all_cells_V": {"mean": -0.126, "standard_error": 0.059, "cells": 127, "mean_from_the_stack_with_no_layer": 0.139}, "r2SCAN": {"vacuum_step_hafnia_less_silica_eV": -1.516, "slab_gap_eV": 4.166, "highest_filled_state_shares": {"O": 0.95, "Si": 0.0, "Hf": 0.05, "Zr": 0.01, "Ta": 0.0}, "lowest_empty_state_shares": {"O": 0.34, "Si": 0.01, "Hf": 0.05, "Zr": 0.34, "Ta": 0.27}, "threshold_shift_V": -0.043, "largest_force_left_eV_per_angstrom": 0.087, "dopants": {"Ta": {"effective_coordination_number": 4.55, "oxygen_bond_angstrom": 1.893, "share_of_its_oxygens_on_Si": 0.6, "share_of_its_oxygens_on_Hf": 0.2}, "Zr": {"effective_coordination_number": 4.95, "oxygen_bond_angstrom": 2.066, "share_of_its_oxygens_on_Si": 0.33, "share_of_its_oxygens_on_Hf": 0.46}}, "Si_O_Si_bridges": 42, "oxygens_on_one_Si": 12, "O_O_bonds": 0}, "structure_from_the_learned_potentials": {"cell_angstrom": [10.5, 10.5, 29.0], "elements": "O O Si O O O O Si Si O O Si O O O Si O O Si Si Si O O Si O O O Si O O Si Si O O O O O Si Si O O O Si Si O O Si O O Si O O O O O O O O O Si O Si Si O O O O Si Si O O Si O Hf O Hf O Hf Hf O O Hf Hf O O O O Hf O O O O O O O Hf O Hf O Hf O Hf O O Hf O O Hf O O O Hf O Hf O O O O O Hf O O O Hf O O O O Hf Hf O Hf Hf Hf O O O Hf O O O O O Hf O O O O Zr Zr Zr O O O O Zr O O Ta O O Ta O O Zr O O Zr O", "tags": "0111010001010011100100100000110011000100101011101110101000011010111101111122111211212222112221121111121221112222222211111211121212211212222112221111111111111111111111111", "positions_angstrom": [[2.293, 9.936, 6.983], [7.767, 0.648, 9.942], [5.656, 8.15, 11.775], [4.449, 5.158, 12.715], [10.026, 10.475, 7.188], [8.209, 6.47, 9.75], [7.614, 9.796, 5.879], [3.198, 8.731, 6.389], [0.568, 2.601, 8.456], [4.567, 3.129, 14.441], [9.346, 1.275, 5.091], [3.873, 1.264, 10.832], [1.461, 1.271, 8.464], [9.196, 4.045, 5.223], [4.265, 1.527, 12.389], [6.612, 6.455, 9.538], [9.064, 5.862, 14.223], [6.15, 9.936, 8.035], [1.002, 10.329, 7.882], [5.934, 5.35, 12.098], [3.392, 6.002, 7.265], [3.493, 7.612, 7.541], [4.008, 8.043, 11.912], [0.441, 7.893, 5.588], [5.853, 1.203, 6.073], [0.282, 7.858, 7.23], [1.754, 5.787, 7.331], [6.083, 5.442, 6.53], [6.01, 7.852, 10.183], [5.07, 0.345, 10.245], [0.398, 6.431, 8.04], [9.341, 2.633, 6.012], [6.025, 5.23, 10.485], [3.775, 2.638, 9.964], [2.081, 8.043, 5.316], [0.166, 2.857, 6.914], [4.703, 9.292, 5.907], [3.066, 3.976, 9.414], [6.062, 10.117, 6.418], [10.09, 9.16, 5.007], [4.982, 0.013, 15.226], [6.029, 2.026, 8.534], [2.954, 4.836, 12.187], [9.2, 10.286, 5.783], [0.99, 9.441, 9.254], [1.518, 3.746, 9.026], [1.107, 10.147, 10.712], [9.614, 5.577, 7.445], [10.221, 0.401, 10.998], [3.458, 2.311, 13.551], [9.748, 2.404, 9.388], [6.267, 6.156, 7.973], [1.898, 5.971, 12.622], [4.55, 5.86, 6.064], [2.434, 0.564, 10.839], [10.116, 6.56, 5.076], [7.469, 5.895, 5.757], [5.995, 3.833, 6.534], [8.076, 2.392, 6.992], [6.31, 0.574, 9.221], [0.462, 7.733, 13.973], [9.087, 5.544, 5.868], [9.072, 1.463, 10.553], [3.85, 4.76, 8.234], [1.33, 9.04, 11.859], [9.66, 4.919, 11.464], [3.007, 5.034, 10.61], [9.517, 6.31, 10.695], [6.465, 2.39, 7.016], [8.719, 2.302, 11.872], [0.272, 6.547, 9.643], [9.441, 7.304, 13.519], [7.955, 4.875, 18.058], [8.315, 0.673, 19.842], [4.637, 0.517, 21.983], [8.129, 1.779, 23.562], [8.298, 9.868, 18.287], [1.118, 5.767, 19.741], [3.122, 3.437, 18.664], [6.375, 2.93, 23.991], [6.477, 7.2, 20.012], [6.503, 8.597, 18.501], [9.875, 4.365, 22.46], [2.932, 4.621, 20.36], [4.636, 5.767, 21.978], [9.882, 0.489, 23.936], [1.126, 0.522, 21.979], [4.631, 7.027, 23.56], [1.317, 7.272, 18.043], [2.811, 7.101, 20.021], [9.885, 8.18, 23.989], [8.132, 8.495, 22.176], [4.634, 8.494, 22.171], [6.292, 10.106, 20.083], [8.037, 3.198, 14.814], [4.63, 1.779, 23.562], [9.828, 9.782, 20.363], [4.626, 6.197, 19.873], [4.643, 7.757, 18.396], [6.403, 3.695, 18.478], [6.286, 2.968, 16.518], [1.127, 1.78, 23.561], [2.956, 7.827, 14.505], [1.126, 3.246, 22.17], [1.128, 7.03, 23.556], [0.99, 9.906, 18.432], [9.895, 7.763, 16.458], [0.966, 0.713, 19.942], [6.386, 0.489, 23.934], [4.629, 3.241, 22.168], [2.878, 5.737, 23.922], [9.882, 9.617, 22.463], [8.125, 5.773, 21.979], [2.878, 4.36, 22.457], [8.126, 3.246, 22.172], [1.12, 5.77, 21.976], [4.644, 4.859, 18.305], [9.976, 7.122, 19.819], [6.484, 4.611, 20.314], [9.939, 8.52, 18.413], [1.528, 5.377, 15.761], [2.879, 8.177, 23.988], [4.168, 10.363, 18.086], [4.431, 0.684, 19.888], [9.88, 4.708, 20.353], [6.38, 5.737, 23.935], [2.62, 1.845, 19.825], [6.379, 8.179, 23.993], [2.798, 8.649, 18.592], [6.385, 9.612, 22.465], [8.137, 0.522, 21.981], [8.239, 1.968, 16.475], [8.258, 5.893, 19.795], [6.378, 4.364, 22.462], [6.632, 8.376, 16.33], [9.877, 2.931, 23.989], [2.879, 0.488, 23.93], [8.131, 7.027, 23.564], [2.878, 2.929, 23.987], [2.88, 9.819, 20.337], [1.411, 4.393, 18.248], [1.131, 8.497, 22.166], [9.876, 5.738, 23.932], [2.882, 9.613, 22.462], [6.417, 5.605, 15.523], [6.205, 9.386, 12.639], [9.404, 7.421, 11.898], [2.477, 9.096, 16.542], [1.373, 7.313, 15.857], [8.018, 6.909, 16.028], [3.353, 0.372, 16.175], [8.284, 8.185, 14.302], [8.08, 7.35, 18.141], [6.85, 4.298, 12.932], [7.901, 0.444, 15.331], [1.141, 3.4, 15.953], [2.737, 2.324, 16.969], [2.537, 3.402, 12.755], [6.247, 3.919, 14.847], [7.58, 1.978, 18.464], [0.226, 3.352, 14.186], [2.35, 7.781, 12.806], [2.534, 1.457, 14.557], [6.342, 6.85, 12.524], [6.666, 9.616, 14.621], [4.977, 2.422, 19.204], [10.106, 2.429, 16.731], [9.194, 3.83, 13.087], [9.91, 1.83, 19.82]]}, "structure_after_r2SCAN": {"cell_angstrom": [10.5, 10.5, 29.0], "elements": "O O Si O O O O Si Si O O Si O O O Si O O Si Si Si O O Si O O O Si O O Si Si O O O O O Si Si O O O Si Si O O Si O O Si O O O O O O O O O Si O Si Si O O O O Si Si O O Si O Hf O Hf O Hf Hf O O Hf Hf O O O O Hf O O O O O O O Hf O Hf O Hf O Hf O O Hf O O Hf O O O Hf O Hf O O O O O Hf O O O Hf O O O O Hf Hf O Hf Hf Hf O O O Hf O O O O O Hf O O O O Zr Zr Zr O O O O Zr O O Ta O O Ta O O Zr O O Zr O", "tags": "0111010001010011100100100000110011000100101011101110101000011010111101111122111211212222112221121111121221112222222211111211121212211212222112221111111111111111111111111", "positions_angstrom": [[2.293, 9.936, 6.983], [7.762, 0.644, 9.934], [5.604, 8.137, 11.749], [4.441, 5.125, 12.733], [10.026, 10.475, 7.188], [8.197, 6.485, 9.733], [7.614, 9.796, 5.879], [3.198, 8.731, 6.389], [0.568, 2.601, 8.456], [4.532, 3.064, 14.436], [9.346, 1.275, 5.091], [3.868, 1.241, 10.796], [1.461, 1.271, 8.464], [9.196, 4.045, 5.223], [4.286, 1.524, 12.342], [6.602, 6.454, 9.534], [9.014, 5.853, 14.183], [6.15, 9.936, 8.035], [1.002, 10.329, 7.882], [5.914, 5.345, 12.092], [3.392, 6.002, 7.265], [3.493, 7.612, 7.541], [3.96, 8.0, 11.86], [0.441, 7.893, 5.588], [5.853, 1.203, 6.073], [0.282, 7.858, 7.23], [1.754, 5.787, 7.331], [6.083, 5.442, 6.53], [5.984, 7.848, 10.166], [5.06, 0.315, 10.217], [0.398, 6.431, 8.04], [9.341, 2.633, 6.012], [6.016, 5.23, 10.481], [3.766, 2.602, 9.915], [2.081, 8.043, 5.316], [0.166, 2.857, 6.914], [4.703, 9.292, 5.907], [3.068, 3.958, 9.403], [6.062, 10.117, 6.418], [10.09, 9.16, 5.007], [4.957, -0.022, 15.221], [6.029, 2.026, 8.534], [2.948, 4.8, 12.192], [9.2, 10.286, 5.783], [0.993, 9.435, 9.246], [1.514, 3.748, 9.03], [1.097, 10.14, 10.705], [9.614, 5.577, 7.445], [10.217, 0.408, 10.972], [3.45, 2.251, 13.517], [9.74, 2.409, 9.376], [6.267, 6.156, 7.973], [1.878, 5.928, 12.598], [4.55, 5.86, 6.064], [2.431, 0.544, 10.838], [10.116, 6.56, 5.076], [7.469, 5.895, 5.757], [5.995, 3.833, 6.534], [8.076, 2.392, 6.992], [6.308, 0.572, 9.215], [0.428, 7.697, 13.947], [9.087, 5.544, 5.868], [9.064, 1.464, 10.533], [3.85, 4.76, 8.234], [1.283, 9.039, 11.858], [9.626, 4.92, 11.448], [3.038, 4.994, 10.616], [9.5, 6.309, 10.673], [6.465, 2.39, 7.016], [8.704, 2.293, 11.856], [0.27, 6.543, 9.641], [9.406, 7.294, 13.487], [7.911, 4.733, 18.037], [8.242, 0.554, 19.791], [4.562, 0.405, 21.933], [8.054, 1.667, 23.512], [8.23, 9.752, 18.245], [1.049, 5.657, 19.674], [3.061, 3.323, 18.625], [6.3, 2.818, 23.94], [6.406, 7.098, 19.966], [6.415, 8.495, 18.451], [9.8, 4.253, 22.409], [2.852, 4.501, 20.307], [4.561, 5.655, 21.927], [9.807, 0.376, 23.886], [1.05, 0.41, 21.928], [4.556, 6.914, 23.509], [1.265, 7.161, 17.996], [2.748, 6.988, 19.982], [9.809, 8.068, 23.939], [8.057, 8.383, 22.125], [4.558, 8.382, 22.12], [6.223, 9.985, 20.044], [8.003, 3.174, 14.786], [4.554, 1.667, 23.512], [9.76, 9.667, 20.313], [4.565, 6.078, 19.819], [4.576, 7.617, 18.337], [6.333, 3.579, 18.44], [6.256, 2.918, 16.47], [1.051, 1.668, 23.51], [2.93, 7.799, 14.456], [1.05, 3.134, 22.119], [1.053, 6.918, 23.505], [0.923, 9.792, 18.379], [9.848, 7.682, 16.415], [0.894, 0.589, 19.894], [6.31, 0.377, 23.883], [4.553, 3.129, 22.117], [2.803, 5.625, 23.871], [9.806, 9.505, 22.412], [8.049, 5.66, 21.928], [2.802, 4.248, 22.406], [8.051, 3.133, 22.121], [1.045, 5.658, 21.925], [4.576, 4.741, 18.258], [9.903, 7.007, 19.751], [6.401, 4.506, 20.267], [9.866, 8.419, 18.361], [1.535, 5.333, 15.699], [2.804, 8.065, 23.937], [4.148, 10.224, 18.048], [4.362, 0.569, 19.839], [9.817, 4.603, 20.298], [6.304, 5.625, 23.885], [2.551, 1.718, 19.757], [6.304, 8.067, 23.942], [2.745, 8.53, 18.555], [6.309, 9.5, 22.414], [8.062, 0.41, 21.93], [8.197, 1.935, 16.436], [8.187, 5.782, 19.74], [6.302, 4.252, 22.411], [6.583, 8.341, 16.279], [9.801, 2.819, 23.939], [2.804, 0.376, 23.879], [8.055, 6.915, 23.513], [2.803, 2.817, 23.937], [2.809, 9.702, 20.288], [1.362, 4.295, 18.171], [1.056, 8.385, 22.115], [9.8, 5.626, 23.881], [2.807, 9.501, 22.412], [6.365, 5.568, 15.502], [6.133, 9.382, 12.609], [9.379, 7.424, 11.871], [2.428, 9.011, 16.509], [1.344, 7.259, 15.821], [7.962, 6.867, 15.97], [3.303, 0.289, 16.132], [8.253, 8.176, 14.266], [7.994, 7.237, 18.08], [6.837, 4.288, 12.909], [7.883, 0.402, 15.302], [1.104, 3.37, 15.94], [2.677, 2.229, 16.911], [2.525, 3.362, 12.75], [6.208, 3.888, 14.806], [7.512, 1.868, 18.421], [0.197, 3.338, 14.166], [2.306, 7.749, 12.769], [2.532, 1.339, 14.472], [6.298, 6.851, 12.517], [6.638, 9.592, 14.588], [4.911, 2.302, 19.156], [10.057, 2.4, 16.689], [9.167, 3.816, 13.069], [9.841, 1.7, 19.757]]}, "run_times": ["melt and quench of 2 cells with the learned potential PET-MAD, 64 runs (169 atoms): 3,575 to 5,745 s each on 4 vCPUs (AMD EPYC).", "r²SCAN relaxation, 128 runs (169 atoms): 101 to 1,097 s each on 16 vCPUs (AMD EPYC, Intel Xeon).", "HSE06 single point, 4 runs (169 atoms): 649 to 826 s each on 16 vCPUs (AMD EPYC, Intel Xeon)."]}